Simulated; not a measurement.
{"formula": "Li2CdGeS4", "space_group": "Pmn2_1", "property": "the gap and the moments in a hybrid functional", "method": {"name": "a hybrid functional, starting from the crystal as relaxed in r²SCAN", "program": "dft", "settings": {"hybrid": "B3LYP"}, "run_in": "B3LYP", "as_run": ["The DFT code calculated the crystal as relaxed in r²SCAN, with no atom moved, in B3LYP, which has 20% exact exchange at every range, with parameters fitted to molecules."], "in_general": "Bands and any moments are made self-consistent in the hybrid from the ground state's magnetic order, with atoms held and without spin–orbit coupling. The less a crystal screens, the more exact exchange it needs. In our tests against 125 nonmagnetic solids' measured gaps, HSE06 was mostly nearer where PBE0 gave under 5 eV, which averaged 0.5 too wide. PBE0 was nearer above. Beyond 6.5 eV both fell short. The DFT code gives the levels and the moments, and our own scripts find the band edges among them."}, "notes": ["The DFT code calculated the crystal as relaxed in r²SCAN, with no atom moved, in B3LYP, which has 20% exact exchange at every range, with parameters fitted to molecules."], "structure": {"cell": {"a": 7.775, "b": 6.856, "c": 6.403}, "sites": [["Li", "4b", 0.2462, 0.1703, 0], ["Cd", "2a", 0, 0.3513, 0.4987], ["Ge", "2a", 0, 0.6738, 1.001], ["S", "2a", 0, 0.365, 0.8981], ["S", "2a", 0, 0.6926, 0.3473], ["S", "4b", 0.2289, 0.8319, 0.8797]], "relaxed_in": "r²SCAN", "starting_structure": "a measured one from the Crystallography Open Database"}, "values": {"band_gap_by_B3LYP_in_eV": 3.75}, "notes_on_the_results": {"notes": ["Band gap (B3LYP): 3.75 eV, direct, at Γ. r²SCAN's own gap is 2.83 eV, and direct."]}, "run_times": {"this_calculation": ["B3LYP single point with band energies (16 atoms, 36 k-points, bands at 8 k-points): 57 s on 16 vCPUs (AMD EPYC)."]}}